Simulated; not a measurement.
{"series": "Core levels after adsorption of SnCl4 on bare silicides and aluminides", "what_changes": "the compound", "about": "These values are gathered from the members' own records, and the series may have further members that aren't given here. A pair of members is compared in the methods that have both. The methods disagree on it if two put it in opposite orders, each by more than any stated margin, and it's otherwise too close to tell if one is within that margin. Signs are counted likewise. A percentage is null where the mean size is within the margin. Agreement between methods doesn't show that they're right.", "quantities": [{"quantity": "Sn 3d5/2 binding energy from the Fermi level, in eV", "methods_and_checks": ["Plane-wave PAW DFT in VASP 6.6.1, as the difference of total energies with and without a core hole, corrected on a surface for the hole's periodic images. Each functional takes the same structure, which r²SCAN+rVV10 in our DFT code relaxed, mostly from a learned potential's proposal. Each element's binding energies are tied to one measured line, so the functionals' agreement on their size shows little, and it's their changes between members that test them. The runs have a frozen core, and on our test molecules r²SCAN's 2p shifts of Al, Si, P and S were on average 6 to 7% larger than all-electron PySCF's, by up to 0.6 eV, and some metals' were off by as large a share or more. A small shift whose initial- and final-state parts nearly cancel can be off by a larger one. A member with unlike atoms of an element gives the sort that its note names. Unless the quantity names an element, that atom can be of another element from one member to the next, as the one that binds comes first. Outside metals each face has its own zero, its vacuum level, so a change of binding energy between faces includes that of their potentials, and spectra wouldn't show it as it stands. Members can differ in their site and coverage, and their own records have the known errors."], "members": [{"member": "bare CoSi₂(111), ending in a Si–Co–Si trilayer", "note": "3d5/2 of Sn in SnCl4, bonded to 2 Cl, and to Si of the surface; its own record has a doubt; its sort is unchecked against measurements", "r²SCAN": 486.28, "RPBE": 486.11, "PBEsol": 486.05}, {"member": "bare NiSi(010), in the setting Pnma, whose b is the shortest axis", "note": "3d5/2 of Sn in SnCl4, bonded to 4 Cl, and to Si of the surface; its own record has a doubt; its sort is unchecked against measurements", "r²SCAN": 486.53, "RPBE": 486.33, "PBEsol": 486.27}, {"member": "bare NiAl(110)", "note": "3d5/2 of Sn in SnCl4, bonded to Ni of the surface; its own record has a doubt; its sort is unchecked against measurements", "r²SCAN": 485.66, "RPBE": 485.59, "PBEsol": 485.56}, {"member": "bare RuAl(110)", "note": "3d5/2 of Sn in SnCl4, bonded to 3 Cl, and to Ru of the surface; its own record has a doubt; its sort is unchecked against measurements", "r²SCAN": 485.88, "RPBE": 485.76, "PBEsol": 485.71}], "agreement": {"margin": 0.1, "all methods": {"on_each_member's_sign": {"agree": 4, "disagree": 0}, "on_each_pair's_order": {"agree": 6, "disagree": 0}}, "RPBE against r²SCAN": {"on_each_member's_sign": {"agree": 4, "disagree": 0}, "on_each_pair's_order": {"agree": 6, "disagree": 0}, "mean_difference": -0.14, "mean_absolute_difference_as_percent_of_the_mean_size": 0.0, "mean_absolute_difference_in_changes_between_members_as_percent_of_their_mean_size": 14.6}, "PBEsol against r²SCAN": {"on_each_member's_sign": {"agree": 4, "disagree": 0}, "on_each_pair's_order": {"agree": 6, "disagree": 0}, "mean_difference": -0.19, "mean_absolute_difference_as_percent_of_the_mean_size": 0.0, "mean_absolute_difference_in_changes_between_members_as_percent_of_their_mean_size": 17.9}}}, {"quantity": "shift from free SnCl4's Sn bonded to 4 Cl, in eV", "methods_and_checks": ["Plane-wave PAW DFT in VASP 6.6.1, as the difference of total energies with and without a core hole, corrected on a surface for the hole's periodic images. Each functional takes the same structure, which r²SCAN+rVV10 in our DFT code relaxed, mostly from a learned potential's proposal. Each element's binding energies are tied to one measured line, so the functionals' agreement on their size shows little, and it's their changes between members that test them. The runs have a frozen core, and on our test molecules r²SCAN's 2p shifts of Al, Si, P and S were on average 6 to 7% larger than all-electron PySCF's, by up to 0.6 eV, and some metals' were off by as large a share or more. A small shift whose initial- and final-state parts nearly cancel can be off by a larger one. A member with unlike atoms of an element gives the sort that its note names. Unless the quantity names an element, that atom can be of another element from one member to the next, as the one that binds comes first. Outside metals each face has its own zero, its vacuum level, so a change of binding energy between faces includes that of their potentials, and spectra wouldn't show it as it stands. Members can differ in their site and coverage, and their own records have the known errors."], "members": [{"member": "bare CoSi₂(111), ending in a Si–Co–Si trilayer", "note": "3d5/2 of Sn in SnCl4, bonded to 2 Cl, and to Si of the surface; counted from free SnCl4's Sn bonded to 4 Cl; its own record has a doubt; its sort is unchecked against measurements", "r²SCAN": -3.43, "RPBE": -3.5, "PBEsol": -3.47}, {"member": "bare NiSi(010), in the setting Pnma, whose b is the shortest axis", "note": "3d5/2 of Sn in SnCl4, bonded to 4 Cl, and to Si of the surface; counted from free SnCl4's Sn bonded to 4 Cl; its own record has a doubt; its sort is unchecked against measurements", "r²SCAN": -3.75, "RPBE": -3.81, "PBEsol": -3.71}, {"member": "bare NiAl(110)", "note": "3d5/2 of Sn in SnCl4, bonded to Ni of the surface; counted from free SnCl4's Sn bonded to 4 Cl; its own record has a doubt; its sort is unchecked against measurements", "r²SCAN": -4.51, "RPBE": -4.47, "PBEsol": -4.34}, {"member": "bare RuAl(110)", "note": "3d5/2 of Sn in SnCl4, bonded to 3 Cl, and to Ru of the surface; counted from free SnCl4's Sn bonded to 4 Cl; its own record has a doubt; its sort is unchecked against measurements", "r²SCAN": -4.37, "RPBE": -4.33, "PBEsol": -4.21}], "agreement": {"margin": 0.1, "all methods": {"on_each_member's_sign": {"agree": 4, "disagree": 0}, "on_each_pair's_order": {"agree": 6, "disagree": 0}}, "RPBE against r²SCAN": {"on_each_member's_sign": {"agree": 4, "disagree": 0}, "on_each_pair's_order": {"agree": 6, "disagree": 0}, "mean_difference": -0.0125, "mean_absolute_difference_as_percent_of_the_mean_size": 1.3, "mean_absolute_difference_in_changes_between_members_as_percent_of_their_mean_size": 11.1}, "PBEsol against r²SCAN": {"on_each_member's_sign": {"agree": 4, "disagree": 0}, "on_each_pair's_order": {"agree": 6, "disagree": 0}, "mean_difference": 0.0825, "mean_absolute_difference_as_percent_of_the_mean_size": 2.6, "mean_absolute_difference_in_changes_between_members_as_percent_of_their_mean_size": 19.4}}}, {"quantity": "Cl 2p3/2 binding energy from the Fermi level, in eV", "methods_and_checks": ["Plane-wave PAW DFT in VASP 6.6.1, as the difference of total energies with and without a core hole, corrected on a surface for the hole's periodic images. Each functional takes the same structure, which r²SCAN+rVV10 in our DFT code relaxed, mostly from a learned potential's proposal. Each element's binding energies are tied to one measured line, so the functionals' agreement on their size shows little, and it's their changes between members that test them. The runs have a frozen core, and on our test molecules r²SCAN's 2p shifts of Al, Si, P and S were on average 6 to 7% larger than all-electron PySCF's, by up to 0.6 eV, and some metals' were off by as large a share or more. A small shift whose initial- and final-state parts nearly cancel can be off by a larger one. A member with unlike atoms of an element gives the sort that its note names. Unless the quantity names an element, that atom can be of another element from one member to the next, as the one that binds comes first. Outside metals each face has its own zero, its vacuum level, so a change of binding energy between faces includes that of their potentials, and spectra wouldn't show it as it stands. Members can differ in their site and coverage, and their own records have the known errors."], "members": [{"member": "bare CoSi₂(111), ending in a Si–Co–Si trilayer", "note": "2p3/2 of Cl in SnCl4, bonded to Si and Co of the surface; its own record has a doubt; its sort is unchecked against measurements", "r²SCAN": 198.84, "RPBE": 198.86, "PBEsol": 198.9}, {"member": "bare NiSi(010), in the setting Pnma, whose b is the shortest axis", "note": "2p3/2 of Cl in SnCl4, bonded to Sn, and to Si of the surface; its own record has a doubt; its sort is unchecked against measurements", "r²SCAN": 199.04, "RPBE": 199.0, "PBEsol": 199.02}, {"member": "bare NiAl(110)", "note": "2p3/2 of Cl in SnCl4, bonded to Al of the surface; its own record has a doubt; its sort is unchecked against measurements", "r²SCAN": 198.06, "RPBE": 198.13, "PBEsol": 198.16}, {"member": "bare RuAl(110)", "note": "2p3/2 of Cl in SnCl4, bonded to Sn, and to Ru of the surface; the mean of 1 at 197.60 and 1 at 197.91 in r²SCAN; its own record has a doubt; its sort is unchecked against measurements", "r²SCAN": 197.75, "RPBE": 197.83, "PBEsol": 197.88}], "agreement": {"margin": 0.1, "all methods": {"on_each_member's_sign": {"agree": 4, "disagree": 0}, "on_each_pair's_order": {"agree": 6, "disagree": 0}}, "RPBE against r²SCAN": {"on_each_member's_sign": {"agree": 4, "disagree": 0}, "on_each_pair's_order": {"agree": 6, "disagree": 0}, "mean_difference": 0.0325, "mean_absolute_difference_as_percent_of_the_mean_size": 0.0, "mean_absolute_difference_in_changes_between_members_as_percent_of_their_mean_size": 8.8}, "PBEsol against r²SCAN": {"on_each_member's_sign": {"agree": 4, "disagree": 0}, "on_each_pair's_order": {"agree": 6, "disagree": 0}, "mean_difference": 0.0675, "mean_absolute_difference_as_percent_of_the_mean_size": 0.0, "mean_absolute_difference_in_changes_between_members_as_percent_of_their_mean_size": 10.5}}}, {"quantity": "shift from free SnCl4's Cl bonded to Sn, in eV", "methods_and_checks": ["Plane-wave PAW DFT in VASP 6.6.1, as the difference of total energies with and without a core hole, corrected on a surface for the hole's periodic images. Each functional takes the same structure, which r²SCAN+rVV10 in our DFT code relaxed, mostly from a learned potential's proposal. Each element's binding energies are tied to one measured line, so the functionals' agreement on their size shows little, and it's their changes between members that test them. The runs have a frozen core, and on our test molecules r²SCAN's 2p shifts of Al, Si, P and S were on average 6 to 7% larger than all-electron PySCF's, by up to 0.6 eV, and some metals' were off by as large a share or more. A small shift whose initial- and final-state parts nearly cancel can be off by a larger one. A member with unlike atoms of an element gives the sort that its note names. Unless the quantity names an element, that atom can be of another element from one member to the next, as the one that binds comes first. Outside metals each face has its own zero, its vacuum level, so a change of binding energy between faces includes that of their potentials, and spectra wouldn't show it as it stands. Members can differ in their site and coverage, and their own records have the known errors."], "members": [{"member": "bare CoSi₂(111), ending in a Si–Co–Si trilayer", "note": "2p3/2 of Cl in SnCl4, bonded to Si and Co of the surface; counted from free SnCl4's Cl bonded to Sn; its own record has a doubt; its sort is unchecked against measurements", "r²SCAN": -2.14, "RPBE": -2.25, "PBEsol": -2.16}, {"member": "bare NiSi(010), in the setting Pnma, whose b is the shortest axis", "note": "2p3/2 of Cl in SnCl4, bonded to Sn, and to Si of the surface; counted from free SnCl4's Cl bonded to Sn; its own record has a doubt; its sort is unchecked against measurements", "r²SCAN": -2.51, "RPBE": -2.62, "PBEsol": -2.52}, {"member": "bare NiAl(110)", "note": "2p3/2 of Cl in SnCl4, bonded to Al of the surface; counted from free SnCl4's Cl bonded to Sn; its own record has a doubt; its sort is unchecked against measurements", "r²SCAN": -3.39, "RPBE": -3.42, "PBEsol": -3.29}, {"member": "bare RuAl(110)", "note": "2p3/2 of Cl in SnCl4, bonded to Sn, and to Ru of the surface; the mean of 1 at -3.94 and 1 at -3.62 in r²SCAN; counted from free SnCl4's Cl bonded to Sn; its own record has a doubt; its sort is unchecked against measurements", "r²SCAN": -3.78, "RPBE": -3.75, "PBEsol": -3.59}], "agreement": {"margin": 0.1, "all methods": {"on_each_member's_sign": {"agree": 4, "disagree": 0}, "on_each_pair's_order": {"agree": 6, "disagree": 0}}, "RPBE against r²SCAN": {"on_each_member's_sign": {"agree": 4, "disagree": 0}, "on_each_pair's_order": {"agree": 6, "disagree": 0}, "mean_difference": -0.055, "mean_absolute_difference_as_percent_of_the_mean_size": 2.4, "mean_absolute_difference_in_changes_between_members_as_percent_of_their_mean_size": 8.6}, "PBEsol against r²SCAN": {"on_each_member's_sign": {"agree": 4, "disagree": 0}, "on_each_pair's_order": {"agree": 6, "disagree": 0}, "mean_difference": 0.065, "mean_absolute_difference_as_percent_of_the_mean_size": 2.7, "mean_absolute_difference_in_changes_between_members_as_percent_of_their_mean_size": 12.8}}}, {"quantity": "shift from the substrate's own line, of a surface atom that the species has changed, in eV", "methods_and_checks": ["Plane-wave PAW DFT in VASP 6.6.1, as the difference of total energies with and without a core hole, corrected on a surface for the hole's periodic images. Each functional takes the same structure, which r²SCAN+rVV10 in our DFT code relaxed, mostly from a learned potential's proposal. Each element's binding energies are tied to one measured line, so the functionals' agreement on their size shows little, and it's their changes between members that test them. The runs have a frozen core, and on our test molecules r²SCAN's 2p shifts of Al, Si, P and S were on average 6 to 7% larger than all-electron PySCF's, by up to 0.6 eV, and some metals' were off by as large a share or more. A small shift whose initial- and final-state parts nearly cancel can be off by a larger one. A member with unlike atoms of an element gives the sort that its note names. Unless the quantity names an element, that atom can be of another element from one member to the next, as the one that binds comes first. Outside metals each face has its own zero, its vacuum level, so a change of binding energy between faces includes that of their potentials, and spectra wouldn't show it as it stands. Members can differ in their site and coverage, and their own records have the known errors."], "members": [{"member": "bare CoSi₂(111), ending in a Si–Co–Si trilayer", "note": "2p3/2 of surface Co bonded to 7 Si, and to Cl of the species; its own record has a doubt; its sort is unchecked against measurements", "r²SCAN": -0.3, "RPBE": -0.31, "PBEsol": -0.28}, {"member": "bare NiSi(010), in the setting Pnma, whose b is the shortest axis", "note": "2p3/2 of surface Ni bonded to 4 Si, and to Cl of the species; its own record has a doubt; its sort is unchecked against measurements", "r²SCAN": -0.82, "RPBE": -0.8, "PBEsol": -0.78}, {"member": "bare NiAl(110)", "note": "2p3/2 of surface Ni bonded to 6 Al and 4 Ni, and to Sn of the species; its own record has a doubt; its sort is unchecked against measurements", "r²SCAN": 0.18, "RPBE": 0.14, "PBEsol": 0.12}, {"member": "bare RuAl(110)", "note": "3d5/2 of surface Ru bonded to 6 Al and 4 Ru, and to Cl of the species; its own record has a doubt; its sort is unchecked against measurements", "r²SCAN": 0.17, "RPBE": 0.16, "PBEsol": 0.17}], "agreement": {"margin": 0.1, "all methods": {"on_each_member's_sign": {"agree": 4, "disagree": 0}, "on_each_pair's_order": {"agree": 5, "disagree": 0, "too_close_to_tell": 1}}, "RPBE against r²SCAN": {"on_each_member's_sign": {"agree": 4, "disagree": 0}, "on_each_pair's_order": {"agree": 5, "disagree": 0, "too_close_to_tell": 1}, "mean_difference": -0.01, "mean_absolute_difference_as_percent_of_the_mean_size": 5.4, "mean_absolute_difference_in_changes_between_members_as_percent_of_their_mean_size": 5.2}, "PBEsol against r²SCAN": {"on_each_member's_sign": {"agree": 4, "disagree": 0}, "on_each_pair's_order": {"agree": 5, "disagree": 0, "too_close_to_tell": 1}, "mean_difference": 0.0, "mean_absolute_difference_as_percent_of_the_mean_size": 8.2, "mean_absolute_difference_in_changes_between_members_as_percent_of_their_mean_size": 9.2}}}]}